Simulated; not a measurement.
{"formula": "La3Ir2PtZn3", "space_group": "P-62m", "property": "Mössbauer parameters", "of": {"nucleus": "193Ir"}, "method": {"name": "r²SCAN", "program": "dft", "known_error": "These runs use's own PAW data, which differ from the ground state's."}, "notes": ["Spin–orbit coupling is left out, which can move the gradients at and beside Ir and Pt. In our tests it moved some heavy elements' by next to nothing, and Bi's in Bi₂Se₃ by over half."], "structure": {"cell": {"a": 7.366, "c": 4.035}, "sites": [["La", "3f", 0.4201, 0, 0], ["Ir", "2d", "1/3", "2/3", 0.5], ["Pt", "1a", 0, 0, 0], ["Zn", "3g", 0.766, 0, 0.5]], "relaxed_in": "r²SCAN", "starting_structure": "a calculated one from the Open Quantum Materials Database"}, "values": {"sites": {"Ir": {"isomer_shift_mm_per_s": 2.3, "quadrupole_splitting_mm_per_s": 3.07, "Vzz_1e21_V_per_m2": 19.9, "asymmetry": 0, "Vzz_axis": "along c"}}}, "ground_state": {"method": "r²SCAN", "program": "dft", "energy_above_hull_meV_per_atom": 10, "magnetic_order": "none"}, "notes_on_the_results": {"notes": ["The parameters are for atoms at rest. Velocities are for the γ ray of 73 keV. The splitting has the sign of eQVzz, for the ground level's tabulated quadrupole moment Q of +751 mb (Stone, IAEA, INDC(NDS)-0833, 2021).", "By Löwdin's projections in the DFT code, Ir's d orbitals hold 8.25 electrons, and dxy + dx²−y² − (dxz + dyz)/2 − dz² is +0.01, with z along the axis of Vzz. These counts move charge from anions to cations, so they compare only between sites with like neighbours, and to about 0.03 electron. A positive imbalance makes Vzz more positive, but uneven p orbitals, which aren't counted, often outweigh it.", "The isomer shift is against Ir metal, from the density at the nucleus by a straight line that is fitted to the measured shifts of 7 sites. So few sites make the known error itself unsure, and five of them are complex ions, which we calculated in salts of our own choice."]}, "run_times": {"this_property": ["r²SCAN single point with electric field gradients (9 atoms, 2,420 k-points): 2.7 min on 4 vCPUs (Intel Xeon).", "r²SCAN single point with electric field gradients on a coarser k-mesh as a check (9 atoms, 1,296 k-points): 1.7 min on 4 vCPUs (Intel Xeon).", "r²SCAN single point (9 atoms, 588 k-points): 53 s on 4 vCPUs (AMD EPYC).", "Together these used 21 vCPU-minutes."]}}